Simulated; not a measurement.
{"guest": "B", "face": "TaSi₂(10-12)", "about": "B on the face and between the atoms under it. That bears on whether it gathers at the face of a growing film of TaSi2, or is buried in it. The face was cut from the crystal with a = 4.80, c = 6.59 Å, with Si outermost.", "coverage": "1 B atom in the cell, or 1.0 on each nm²", "method": "Plane-wave PAW DFT in VASP 6.6.1, with its usual datasets at 450 eV. rev-vdW-DF2 made the structures, from the proposals of the learned potential PET-MAD. RPBE, BEEF-vdW and r²SCAN+rVV10 are single points on those, with all lengths scaled to each one's own lattice. The face is an ideal one, in a small cell with no other defect, and energies are electronic unless they say otherwise. The slab is Ta24Si52, 10.2 Å thick with its lowest 24 atoms held, in a cell of 1.02 nm² by 23.9 Å. Its k-mesh is 2×2 shifted for structures and 4×3 shifted for energies, which are extrapolated from a Gaussian smearing of 0.2 eV, and have a dipole correction. The slab's runs have no spin, and each state was tested for a magnet from one start in rev-vdW-DF2. As the clean slab relaxed, an atom moved by 0.37 Å from the ideal cut. Against rev-vdW-DF2's, lengths are +0.6% in RPBE, +0.0% in BEEF-vdW, -0.5% in r²SCAN+rVV10. A depth is measured from the surface that a ball of radius 4 Å traces as it rolls over the film's nuclei. An atom is on the face where that is negative, shallow down to 2.15 Å, and deep from there to 4.3 Å.", "search": "PET-MAD relaxed 224 starts of the atom, on the face and under it, and found 34 minima that leave the other atoms on their sites. DFT relaxed the lowest few of each zone, and also started in up to three shallow holes where PET-MAD has no minimum. A zone's state is the lowest that ended there. Any structure in which whole planes of the film had slid was set aside, even if lower, since these values are for the unfaulted film. PET-MAD then tried 96 bands between near minima, and 48 pushes of the atom. A top is the highest saddle that DFT converged on the lowest route that was found between two states, and was followed down on both sides. A route may begin at any site on the face whose depth is less than −0.8 Å, since moves along the face are taken to be easier. A lower state or route may exist, and a hop this near the face needn't have the bulk's barrier.", "known_errors": ["Our check against measurements, mostly quoted ones, had only lone atoms in pure metals, with no halogen and only two on a lattice site. It added the interstitials' zero-point energies. For the deepest H's energy against the enthalpy of solution in the bulk, in 14 cases (H), rev-vdW-DF2 was off by a mean 0.11 eV (24% of their mean size), and by 21% in the changes between them, which met our mark. The first figure is 42% in RPBE, 52% in BEEF-vdW and 23% in r²SCAN+rVV10. For the face's state against the deepest, beside the enthalpy of segregation, in 15 cases (C, S, Si and H), rev-vdW-DF2 was off by a mean 0.29 eV (23% of their mean size), and by 56% in the changes between them, which missed our mark. The first figure is 25% in RPBE, 25% in BEEF-vdW and 30% in r²SCAN+rVV10. Those on a lattice site were off by 0.70 eV (50%) and 0.75 eV (79%), against measurements that we had marked beforehand as weak.", "For the barriers against measured ones, most of which are of diffusion in the bulk and were set beside the inner hop's, in 15 cases (C, H, N and O), rev-vdW-DF2 was off by a mean 0.24 eV (18% of their mean size), and by 34% in the changes between them, which missed our mark. The first figure is 17% in RPBE, 19% in BEEF-vdW and 19% in r²SCAN+rVV10.", "In random samples, the differences between a case's states and tops moved by a mean 0.01 eV (1% of their mean size) and at most 0.10 eV, in 174 cases, with two more k-points each way in rev-vdW-DF2. Lone atoms' formation energies then moved by a mean 0.01 eV (1% of their mean size) and at most 0.14 eV, in 171 cases. The Bader charges' grid wasn't tested.", "Our DFT code, a second code with its own datasets, differed on the energies between states and tops by a mean 0.02 eV (1% of their mean size) and at most 0.14 eV, in 122 cases, and in r²SCAN+rVV10 by a mean 0.02 eV (1% of their mean size) and at most 0.15 eV, in 122 cases. It didn't repeat the formation energies.", "On lattice sites, a larger slab moved those differences in rev-vdW-DF2 by a mean 0.11 eV (13% of their mean size) and at most 0.53 eV, in 18 cases, and the formation energies by a mean 0.09 eV (5% of their mean size) and at most 0.59 eV, in 20 cases.", "Between the atoms, a larger slab moved those differences in rev-vdW-DF2 by a mean 0.08 eV (4% of their mean size) and at most 0.37 eV, in 9 cases, and the formation energies by a mean 0.05 eV (4% of their mean size) and at most 0.20 eV, in 9 cases.", "With three times the starts, on the same potential, 1 of 119 states and 1 of 15 tops were new or over 0.05 eV lower."], "states": {"on the face": {"formation_energy_eV": {"from": "BH3 less 3/2 H2, in the gas", "rev-vdW-DF2": -0.99, "RPBE": -0.72, "BEEF-vdW": -0.81, "r²SCAN+rVV10": -0.95, "range": "0.27 eV, 31% of their mean size", "signs": "agree"}, "in_rev-vdW-DF2": {"depth_Å": -0.49, "height_over_the_clean_face's_outermost_atoms_Å": -0.32, "nearest_neighbours_Å": {"Si": [1.98, 2.01, 2.03], "Ta": [2.43]}, "bader_charge_e": -1.62, "largest_move_of_a_film_atom_Å": 0.4, "strain_energy_of_the_film_without_its_guests_on_the_structures_mesh_eV": 0.95, "wavenumbers_cm-1": "364 556 637", "it_and_its_neighbours_Å": "B 0.00 0.00 -0.32; Si -0.03 0.29 -2.28; Si 0.10 -2.01 -0.24; Si 1.37 1.41 0.17; Ta -1.12 2.11 -0.78"}}, "shallow": {"formation_energy_eV": {"from": "BH3 less 3/2 H2, in the gas", "rev-vdW-DF2": -0.65, "RPBE": -0.4, "BEEF-vdW": -0.51, "r²SCAN+rVV10": -0.62, "range": "0.25 eV, 46% of their mean size", "signs": "agree"}, "energy_over_that_on_the_face_eV": {"rev-vdW-DF2": 0.34, "RPBE": 0.32, "BEEF-vdW": 0.31, "r²SCAN+rVV10": 0.33, "range": "0.03 eV, 9% of their mean size", "signs": "agree"}, "in_rev-vdW-DF2": {"depth_Å": 0.24, "height_over_the_clean_face's_outermost_atoms_Å": -1.02, "nearest_neighbours_Å": {"Si": [2.0, 2.03, 2.15, 2.18], "Ta": [2.49, 2.5]}, "bader_charge_e": -1.55, "largest_move_of_a_film_atom_Å": 0.54, "strain_energy_of_the_film_without_its_guests_on_the_structures_mesh_eV": 1.02, "wavenumbers_cm-1": "378 520 592", "it_and_its_neighbours_Å": "B 0.00 0.00 -1.02; Si 1.11 -0.17 -2.67; Si -1.48 -1.34 -1.41; Si -1.42 1.54 -0.52; Si 1.81 -0.06 0.19; Ta 0.98 2.22 -1.56; Ta 0.99 -2.29 -0.83"}}, "deep": {"formation_energy_eV": {"from": "BH3 less 3/2 H2, in the gas", "rev-vdW-DF2": -0.31, "RPBE": -0.03, "BEEF-vdW": -0.13, "r²SCAN+rVV10": -0.29, "range": "0.28 eV, 147% of their mean size", "signs": "too near zero to tell"}, "energy_over_that_on_the_face_eV": {"rev-vdW-DF2": 0.68, "RPBE": 0.69, "BEEF-vdW": 0.69, "r²SCAN+rVV10": 0.67, "range": "0.02 eV, 3% of their mean size", "signs": "agree"}, "in_rev-vdW-DF2": {"depth_Å": 2.66, "height_over_the_clean_face's_outermost_atoms_Å": -3.58, "nearest_neighbours_Å": {"Si": [2.0, 2.02, 2.05, 2.09], "Ta": [2.52]}, "bader_charge_e": -1.78, "largest_move_of_a_film_atom_Å": 0.54, "strain_energy_of_the_film_without_its_guests_on_the_structures_mesh_eV": 1.26, "wavenumbers_cm-1": "474 531 644", "it_and_its_neighbours_Å": "B 0.00 0.00 -3.58; Si 1.17 -0.09 -5.20; Si -1.35 1.47 -3.25; Si -1.38 -1.40 -4.16; Si 1.14 0.02 -1.83; Ta 1.05 -2.27 -3.30"}}}, "barriers": {"rates": "By transition-state theory for one atom, at kT/h over the highest in free energy of the top and the two states, with no tunnelling or count of equivalent paths. Only that atom vibrates, harmonically and as in rev-vdW-DF2, with modes under 50 cm⁻¹ raised to that. At a top it has the two modes across its own motion.", "°C": [200, 300, 400], "from the face to the shallow state": {"route": "PET-MAD's route has 5 saddles, of which DFT tried the highest 4. DFT tried the tops of 3 routes.", "inward": {"barrier_eV": {"rev-vdW-DF2": 1.32, "RPBE": 1.28, "BEEF-vdW": 1.31, "r²SCAN+rVV10": 1.37, "range": "0.09 eV, 7% of their mean size"}, "rev-vdW-DF2_zero_point_change_to_the_top_eV": -0.03, "rev-vdW-DF2_prefactor_at_300_°C_per_s": "8.4e+12", "log10_rate_constant_per_s": {"rev-vdW-DF2": [-0.8, 1.6, 3.4], "RPBE": [-0.3, 2.0, 3.7], "BEEF-vdW": [-0.7, 1.7, 3.4], "r²SCAN+rVV10": [-1.3, 1.2, 3.0], "range": [1.0, 0.8, 0.7]}}, "outward": {"barrier_eV": {"rev-vdW-DF2": 0.98, "RPBE": 0.95, "BEEF-vdW": 1.0, "r²SCAN+rVV10": 1.03, "range": "0.08 eV, 8% of their mean size"}, "rev-vdW-DF2_zero_point_change_to_the_top_eV": -0.03, "rev-vdW-DF2_prefactor_at_300_°C_per_s": "8.0e+12", "log10_rate_constant_per_s": {"rev-vdW-DF2": [2.8, 4.6, 5.8], "RPBE": [3.0, 4.8, 6.0], "BEEF-vdW": [2.5, 4.4, 5.7], "r²SCAN+rVV10": [2.2, 4.1, 5.4], "range": [0.8, 0.7, 0.6]}}, "top_in_rev-vdW-DF2": {"depth_Å": -0.92, "height_over_the_clean_face's_outermost_atoms_Å": 0.02, "nearest_neighbours_Å": {"Si": [2.04, 2.07, 2.08], "Ta": [2.33]}, "bader_charge_e": -1.23, "largest_move_of_a_film_atom_Å": 0.76, "strain_energy_of_the_film_without_its_guests_on_the_structures_mesh_eV": 0.59, "wavenumbers_cm-1": "473 533", "it_and_its_neighbours_Å": "B 0.00 0.00 0.02; Si 1.04 -0.63 -1.62; Si -1.93 0.72 -0.11; Si 0.82 1.84 -0.52; Ta -1.42 -1.67 -0.77"}, "minima_on_its_two_sides_in_rev-vdW-DF2": {"outer": {"is": "on the face", "depth_Å": -0.85, "eV_against_the_top_on_the_structures_mesh": -0.16}, "inner": {"is": "shallow", "depth_Å": 0.08, "eV_against_the_top_on_the_structures_mesh": -0.7}}}, "from the shallow state to the deep state": "Unknown, which doesn't show that it's high. The search with the potential found no route."}, "run_times": ["rev-vdW-DF2 single points on a crystal at several volumes in VASP (9 atoms): 716 s on 16 vCPUs (AMD EPYC).", "RPBE single points on a crystal at several volumes in VASP (9 atoms): 119 s on 16 vCPUs (AMD EPYC).", "BEEF-vdW single points on a crystal at several volumes in VASP (9 atoms): 758 s on 16 vCPUs (AMD EPYC).", "r²SCAN+rVV10 single points on a crystal at several volumes in VASP (9 atoms): 454 s on 16 vCPUs (AMD EPYC).", "a search with the learned potential PET-MAD, 5 runs (76 to 77 atoms): 21 to 5,014 s each on 16 vCPUs (AMD EPYC, Intel Xeon).", "rev-vdW-DF2 relaxation of a slab in VASP, with the learned potential PET-MAD choosing the steps, 13 runs (76 to 77 atoms): 247 to 1,041 s each on 16 vCPUs (AMD EPYC, Intel Xeon).", "rev-vdW-DF2 single point on a slab in VASP, with Bader's charges by critic2, 6 runs (76 to 77 atoms): 477 to 692 s each on 16 vCPUs (AMD EPYC).", "RPBE, BEEF-vdW and r²SCAN+rVV10 single points on a slab in VASP, 5 runs (76 to 77 atoms): 2,174 to 3,086 s each on 16 vCPUs (AMD EPYC, Intel Xeon).", "rev-vdW-DF2 test for spin in VASP (76 atoms): 762 s on 16 vCPUs (Intel Xeon).", "rev-vdW-DF2 test for spin, force constants of a guest, and single point without it in VASP, 4 runs (77 atoms): 1,303 to 4,738 s each on 16 vCPUs (AMD EPYC, Intel Xeon).", "rev-vdW-DF2 search for a saddle in VASP, with the learned potential PET-MAD choosing the steps, 8 runs (77 atoms): 784 to 1,528 s each on 16 vCPUs (AMD EPYC, Intel Xeon).", "rev-vdW-DF2 relaxations from a saddle's two sides in VASP, with the learned potential PET-MAD choosing the steps (77 atoms): 1,529 s on 16 vCPUs (AMD EPYC).", "rev-vdW-DF2 band between two minima in VASP, with the learned potential PET-MAD choosing the steps (77 atoms): 2,675 s on 32 vCPUs (AMD EPYC).", "rev-vdW-DF2 relaxation of a molecule, and its single points in four functionals, in VASP, 2 runs (2 to 4 atoms): 132 to 462 s each on 16 vCPUs (AMD EPYC)."]}